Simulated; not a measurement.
{"formula": "Ti4Ni2Pd3", "space_group": "C2/m", "property": "electric field gradients and quadrupole couplings", "method": {"name": "r²SCAN", "program": "our DFT code", "known_error": "In our tests on 74 crystals, none a known magnet or with a U, 83 quadrupole couplings lay typically 10% from the measured ones, but small ones can be far off, and in four salts with nearly degenerate d orbitals Fe's Mössbauer splittings were mostly 1.6 to 3 times too large."}, "notes": ["The gradients are for atoms at rest. Vzz is the tensor's principal value of largest size. A coupling is the size of eQVzz/h, for the isotope's tabulated quadrupole moment Q (Stone, IAEA, INDC(NDS)-0833, 2021). A site's number counts its element's sites in the structure's order.", "The gradient at Ni is less sure than the known error says. In our repeats of gradients over 0.3 × 10²¹ V/m² that passed our other checks, our DFT code's and VASP's sizes differed by over a quarter at 17 of 48 sites of Ni and 12 of 44 of Ir, against 4% of all others.", "The gradients are those of the magnetic state, whose order, uneven filling of the orbitals or slight distortion can give a site a gradient or an asymmetry that the structure's symmetry forbids. Where it makes a site's atoms differ, the largest is given. An NQR line leaves out the hyperfine field of that order, which would split it.", "The remaining notes are on the crystal's structure and ground state.", "r²SCAN can give a metal moments that are too large, or that the real one lacks, and can choose the wrong order."], "caution": "Some of these results are doubtful; see the notes after them.", "structure": {"cell": {"a": 8.591, "b": 3.754, "c": 8.32, "beta": 104.58}, "sites": [["Ti", "4i", 0.0244, 0, 0.333], ["Ti", "4i", 0.3301, 0, 0.114], ["Ni", "4i", 0.3337, 0, 0.7882], ["Pd", "2a", 0, 0, 0], ["Pd", "4i", 0.3367, 0, 0.4365]], "relaxed_in": "r²SCAN", "starting_structure": "a calculated one from the Alexandria database"}, "values": {"sites": {"Ti1": {"Vzz_1e21_V_per_m2": 0.73, "asymmetry": 0.36, "Vzz_axis": "towards a neighbouring Pd", "isotope": "49Ti", "quadrupole_coupling_size_MHz": 4.38, "highest_NQR_line_MHz": 0.926}, "Ti2": {"Vzz_1e21_V_per_m2": 0.44, "asymmetry": 0.09, "Vzz_axis": "at 80° to its shortest bond (to Ni)", "isotope": "49Ti", "quadrupole_coupling_size_MHz": 2.64, "highest_NQR_line_MHz": 0.565}, "Ni": {"Vzz_1e21_V_per_m2": -2.44, "asymmetry": 0.8, "isotope": "61Ni", "quadrupole_coupling_size_MHz": 9.55, "highest_NQR_line_MHz": 5.27}, "Pd1": {"Vzz_1e21_V_per_m2": -4.45, "asymmetry": 0.19, "isotope": "105Pd", "quadrupole_coupling_size_MHz": 71.0, "highest_NQR_line_MHz": 21.1}, "Pd2": {"Vzz_1e21_V_per_m2": -1.95, "asymmetry": 0.82, "isotope": "105Pd", "quadrupole_coupling_size_MHz": 31.1, "highest_NQR_line_MHz": 8.48}}}, "ground_state": {"method": "r²SCAN", "program": "our DFT code", "energy_above_hull_meV_per_atom": 81, "magnetic_order": "ferromagnetic", "kind_of_order_is_decided_in_this_method": false}, "notes_on_the_results": {"notes": ["The gradient at Pd1 and Pd2 is what is left of large parts that cancel. In our repeats of gradients over 0.3 × 10²¹ V/m² that passed our other checks, our DFT code's and VASP's sizes differed by over a quarter at 3 of 36 sites of Pd and 12 of 55 of Pt.", "At Ni, Pd1 and Pd2, a coarser mesh of k-points may change the gradient by up to a quarter, or by 0.04 × 10²¹ V/m² where it is small.", "Where the asymmetry is near 1, Vzz's sign and axis say little.", "The remaining notes are on the crystal's structure and ground state.", "The magnetic order is undecided, since the lowest states are too close to rank with confidence."]}, "run_times": {"this_property": ["Our DFT code, r²SCAN single point with electric field gradients, 2 runs (9 atoms, spin-polarised): 1.8 min (1,440 k-points) and 3.9 min (3,072 k-points) on 16 vCPUs (AMD EPYC)."]}}